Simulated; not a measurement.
{"formula": "C6H16CoN10O8", "space_group": "P-1", "property": "refractive index and optical absorption", "method": {"name": "r²SCAN+rVV10 by independent particles, moved to HSE06's gap, without excitons, local fields, phonons or spin–orbit coupling", "program": "dft", "known_error": "We have no test on magnets, and in our tests on 54 other crystals with direct gaps over 1.2 eV, it missed the refractive index measured below the gap by 3% on average."}, "notes": ["The onsets share the error of HSE06's gap. In our tests on 44 magnetic insulators of 3d metals, HSE06 missed the measured gap, mostly an edge of absorption, by 0.7 eV on average, and was usually too wide.", "Coordinates of k are in the reciprocal axes of the conventional cell.", "The remaining notes are on the crystal's structure and ground state.", "Without a U, the gap in r²SCAN+rVV10 of a compound with moments on an open d shell can be several times too narrow.", "r²SCAN+rVV10 can choose the wrong magnetic order, or give one to a crystal that really has none."], "caution": "Some of these results are doubtful; see the notes after them.", "values": {"refractive_index_at_long_wavelengths": 1.61, "electronic_permittivity": 2.6, "refractive_index_at_589_nm": 1.63, "refractive_index_at_589_nm_by_polarisation": {"at 24° from b": 1.51, "at 45° from a": 1.64, "another way at 45° from a": 1.72}, "birefringence_at_long_wavelengths": 0.205, "birefringence_at_589_nm": 0.213, "abbe_number": 69, "onset_of_direct_absorption_at_1_per_μm_eV": 6.67, "onset_above_band_gap_eV": 1.75, "onset_of_direct_absorption_at_10_per_μm_eV": 7.31, "direct_absorption_at_589_nm_per_μm": 0, "efficiency_of_an_ideal_solar_cell_0.5_μm_thick_by_direct_absorption_percent": 0.0}, "structure": {"cell": {"a": 5.994, "b": 6.334, "c": 9.281, "alpha": 80.98, "beta": 85.09, "gamma": 77.44}, "sites": [["Co", "1a", 0, 0, 0], ["C", "2i", 0.2729, 0.2817, 0.4542], ["C", "2i", 0.4255, 0.4176, 0.2064], ["C", "2i", 0.4316, 0.7917, 0.8429], ["O", "2i", 0.1171, 0.9002, 0.2094], ["O", "2i", 0.1968, 0.2465, 0.9508], ["O", "2i", 0.2688, 0.7657, 0.9328], ["O", "2i", 0.4829, 0.9732, 0.7924], ["N", "2i", 0.0276, 0.3922, 0.282], ["N", "2i", 0.0719, 0.2364, 0.5079], ["N", "2i", 0.0721, 0.6916, 0.6021], ["N", "2i", 0.2472, 0.3776, 0.3145], ["N", "2i", 0.4652, 0.2486, 0.5247], ["H", "2i", 0.0359, 0.8719, 0.305], ["H", "2i", 0.1169, 0.377, 0.8908], ["H", "2i", 0.2478, 0.9639, 0.2215], ["H", "2i", 0.3164, 0.1712, 0.8857], ["H", "2i", 0.3483, 0.5245, 0.1118], ["H", "2i", 0.3859, 0.73, 0.5321], ["H", "2i", 0.4759, 0.1388, 0.6177], ["H", "2i", 0.4619, 0.4975, 0.7488]], "relaxed_in": "r²SCAN+rVV10", "starting_structure": "a measured one from the Crystallography Open Database"}, "ground_state": {"method": "r²SCAN+rVV10", "program": "dft", "energy_above_hull_meV_per_atom": 172, "magnetic_order": "ferromagnetic", "kind_of_order_is_decided_in_this_method": false}, "notes_on_the_results": {"notes": ["Every transition is moved up by 3.01 eV, which makes the least direct gap 4.93 eV, as in HSE06. That is also its band gap.", "The transition across r²SCAN+rVV10's least direct gap, at the zone-boundary point k = (0, 0, 0.5), is forbidden or nearly so: its Kane energy 2|p|²/m is under 0.01 eV. The first transition at that point whose mean Kane energy is 1 eV or more lies 2.68 eV higher.", "Direct absorption that is under 1 per μm, but can still matter in a thick piece, begins at the least direct gap of 4.93 eV.", "Some polarisation reaches 1 per μm at 6.26 eV, but from 6.36 to 6.66 eV none does, and only at 7.29 eV do they all. The first polarisation lies at 48° from c and the last at 17° from b, 81° apart. In between, the strongest absorption falls back to 0.27 per μm, at 6.44 eV.", "Up to 12 eV, the mean ε₂, smoothed by 0.1 eV, has peaks of 1.7 at 7.6 eV, 3.4 at 9.3 eV and 2.2 at 10.0 eV.", "The shift exceeds the gap that it corrects, so the strength of the absorption near the edge is uncertain. Where that absorption is strong, the index is uncertain too, even at long wavelengths. In a magnet one shift for all transitions is crude, and those within an ion's own shell, which colour many such crystals, are missing.", "A weaker band lies below the main absorption, and the onset at 1 per μm may be either's.", "The remaining notes are on the crystal's structure and ground state.", "Its volume ends 6% smaller than in the measured structure from which it began. The calculation leaves out thermal and zero-point expansion.", "The magnetic order is undecided, since the lowest states are too close to rank with confidence."]}, "run_times": {"this_property": ["HSE06 single point with band energies (41 atoms, 24 k-points, bands at 4 k-points, spin-polarised): 67 s on 16 vCPUs (AMD EPYC).", "r²SCAN+rVV10 single point with independent-particle optics (41 atoms, 120 k-points, 30-point k-mesh for the optics, 174 bands, k·p interpolation between the k-points, spin-polarised): 1.9 min on 16 vCPUs (Intel Xeon).", "r²SCAN+rVV10 single point with independent-particle optics (41 atoms, 120 k-points, 1 k-point for the optics, 57 empty bands, spin-polarised): 91 s on 16 vCPUs (AMD EPYC).", "Together these used 72 vCPU-minutes."]}}